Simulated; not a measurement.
{"formula": "LaAsO3", "space_group": "P2_1/m", "property": "elastic stiffness", "method": {"name": "r²SCAN, from the stresses under strains of about 1% with the atoms relaxed, at 0 K", "program": "dft", "known_error": "In our tests of r²SCAN on semiconductors and insulators without moments, the bulk modulus was typically 6% from the measured one (167 crystals), and the shear modulus 4%, mostly too high (57)."}, "notes": ["The constants are the independent ones, in Voigt's notation, with x along a and y in the plane of a and b.", "The first three moduli are a polycrystal's, as Hill's means of Reuss's and Voigt's bounds, and they give the sound speeds and the Debye temperature. The hydrostatic bulk modulus is a single crystal's, in the limit of zero pressure. The minimum conductivity is Cahill's estimate of what vibrations alone would carry in the same solid fully disordered, at high temperature, and isn't the crystal's.", "An elastically stable crystal can still have unstable vibrations.", "The remaining notes are on the crystal's structure and ground state.", "The gap in r²SCAN is typically 20 to 30% too narrow, by our tests."], "values": {"bulk_modulus_GPa": 107, "shear_modulus_GPa": 47.5, "young_modulus_GPa": 124, "poisson_ratio": 0.31, "elastically_stable": true, "elastic_constants_GPa": {"C11": 198, "C12": 64.1, "C13": 74.4, "C22": 183, "C23": 62.3, "C33": 191, "C44": 26.3, "C55": 57.4, "C66": 55.9, "C15": 12.1, "C25": 7.1, "C35": 11.8, "C46": 16.2}, "density_g_per_cm3": 6.13, "hydrostatic_bulk_modulus_GPa": 106, "bulk_modulus_bounds_GPa": [106, 108], "shear_modulus_bounds_GPa": [42.3, 52.7], "universal_anisotropy_index": 1.2, "bulk_over_shear_modulus": 2.26, "young_moduli_along_x_y_z_GPa": [159, 153, 153], "linear_compressibilities_along_x_y_z_per_TPa": [2.86, 3.47, 3.1], "longitudinal_sound_speed_km_per_s": 5.27, "transverse_sound_speed_km_per_s": 2.78, "mean_sound_speed_km_per_s": 3.11, "debye_temperature_K": 383, "minimum_lattice_thermal_conductivity_W_per_m_K": 1.0}, "structure": {"cell": {"a": 4.444, "b": 5.321, "c": 6.231, "beta": 105.59}, "sites": [["La", "2e", 0.1629, 0.25, 0.2966], ["As", "2e", 0.4223, 0.25, 0.8532], ["O", "2e", 0.8272, 0.25, 0.8797], ["O", "4f", 0.3071, 0.0031, 0.6581]], "relaxed_in": "r²SCAN", "starting_structure": "a calculated one from the Materials Project"}, "ground_state": {"method": "r²SCAN", "program": "dft", "energy_above_hull_meV_per_atom": 0, "magnetic_order": "none"}, "run_times": {"this_property": ["r²SCAN relaxation in a fixed cell for the elastic constants, 9 runs (10 atoms, 144 k-points): from 5 s (2 steps) to 20 s (6 steps) on 16 vCPUs (AMD EPYC), summing to 1.9 min."]}}